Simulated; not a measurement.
{"material": "amorphous SiO₂/largely crystalline HfO₂ with an oxide layer of 75% Th and 25% Mo", "family": "dipole layers between amorphous silica and largely crystalline hafnia", "design": {"dopant": "Mo", "codopant": "Th", "share": 75}, "added_cations_1e14_per_cm2": {"Mo": 1.81, "Th": 5.44}, "method": "Learned potentials made this structure. NEP89 quenched the two films, and PET-MAD relaxed them, and then, with every mass set to 25 u, melted the middle of the stack at 5000 K, held it at 3200 K for 4.5 ps, cooled it to 1400 K in 9 ps and then to 100 K, and relaxed it. r²SCAN at 500 eV (PAW, Γ point, dipole correction) then relaxed it for up to 12 steps, towards 0.12 eV/Å. Atoms tagged 0 stayed where the potentials put them, and those tagged 2 moved as one body. The undoped stacks' and crystalline oxides' values were calculated beforehand in the DFT code, with the same PAW files. A threshold shift is the vacuum step of a blank, which is the same stack with a layer of HfO₂, less this stack's.", "check_against_measurements": "This method missed its check: for six elements, differences between mean shifts were 0.32 V off, where 0.25 was allowed and predicting no change gives 0.44. That supports a large change's direction, and not its size. The other quantities are unchecked. No measured shift was compared for Mo. No measured shift was compared for Th.", "limits": "There is no silicon channel, gate metal or fixed charge, and the layer was put at the interface by hand. The potentials have no explicit long-range electrostatics. PET-MAD's energies favour large dipoles more than r²SCAN's do, so it probably exaggerates differences between layers. The slab's free faces can set its gap. The melt's height is fixed by an assumed volume for each oxide, which the added thickness mostly repeats.", "note": "This is one small glass. Its step scatters from glass to glass by 0.6 to 1.2 V, depending on the layer, so only the mean of many is a prediction. A state's shares are as the DFT code divides it among the atoms, and another division would give other shares.", "zero_of_the_shifts": "The blank only adds HfO₂ to HfO₂, which should shift nothing, yet its vacuum step lies 0.26 ± 0.05 V from that of the stack with no layer, for an unknown cause. So the zero of these shifts is unsure by about that much, and those from the blank were mostly more negative than the measured ones.", "threshold_shift_of_all_cells_V": {"mean": -0.302, "standard_error": 0.068, "cells": 125, "mean_from_the_stack_with_no_layer": -0.033}, "r2SCAN": {"vacuum_step_hafnia_less_silica_eV": -1.822, "slab_gap_eV": 2.759, "highest_filled_state_shares": {"O": 0.88, "Si": 0.0, "Hf": 0.01, "Th": 0.1, "Mo": 0.01}, "lowest_empty_state_shares": {"O": 0.4, "Si": 0.0, "Hf": 0.03, "Th": 0.03, "Mo": 0.55}, "threshold_shift_V": 0.127, "largest_force_left_eV_per_angstrom": 0.656, "dopants": {"Mo": {"effective_coordination_number": 4.65, "oxygen_bond_angstrom": 1.847, "share_of_its_oxygens_on_Si": 0.09, "share_of_its_oxygens_on_Hf": 0.45}, "Th": {"effective_coordination_number": 6.19, "oxygen_bond_angstrom": 2.364, "share_of_its_oxygens_on_Si": 0.26, "share_of_its_oxygens_on_Hf": 0.48}}, "Si_O_Si_bridges": 45, "oxygens_on_one_Si": 6, "O_O_bonds": 0}, "structure_from_the_learned_potentials": {"cell_angstrom": [10.5, 10.5, 30.0], "elements": "O O O O O Si Si O O O O O O O Si O O Si O O O Si Si Si Si O O Si O O O Si O Si O O O O O O O Si O O O Si O Si O O Si Si O O Si O Si O O Si Si O O O Si O Si O O Si O Si O O O O Hf Hf O Hf Hf O O O O O O O O Hf O O Hf Hf O Hf O Hf Hf O O O Hf O Hf Hf O Hf O Hf O O O O Hf O Hf Hf O Hf O Hf O Hf O O O O O O O O O O O O O O O Hf Hf Hf O O O O Th O O Th O O O O O O O O Mo O O O Th O Mo Th O Th Th O", "tags": "00010000110000011110000101110100111110010010011010111110110100111001111021121221221111122221212221111121122211212212122211121112221211222121211211111111111111111111111111", "positions_angstrom": [[8.595, 2.858, 5.307], [7.49, 2.323, 7.617], [4.572, 2.184, 7.901], [4.713, 5.293, 12.128], [8.938, 7.068, 8.558], [7.246, 3.088, 6.208], [4.482, 1.883, 6.312], [7.182, 4.684, 6.49], [8.091, 3.646, 12.269], [4.843, 0.037, 9.346], [0.291, 10.341, 7.971], [3.583, 8.041, 5.855], [9.866, 8.601, 6.265], [5.073, 6.066, 6.419], [10.054, 2.414, 5.909], [10.311, 4.654, 11.518], [2.077, 6.008, 11.995], [4.784, 1.635, 9.409], [3.482, 2.054, 10.284], [5.875, 2.416, 5.628], [7.478, 7.368, 6.457], [3.532, 6.531, 6.459], [8.811, 2.454, 8.539], [5.935, 8.47, 11.318], [6.568, 6.095, 6.994], [8.758, 3.653, 9.597], [2.524, 9.686, 10.569], [3.268, 2.096, 11.894], [2.935, 6.519, 7.98], [3.347, 4.8, 10.02], [10.207, 0.818, 5.571], [3.209, 9.513, 6.443], [2.761, 3.552, 12.32], [9.96, 8.804, 11.789], [6.047, 7.704, 12.716], [2.132, 1.057, 12.36], [8.99, 1.14, 9.453], [2.65, 5.409, 5.645], [6.499, 6.269, 8.615], [6.08, 1.942, 10.412], [4.184, 0.282, 6.067], [2.167, 3.931, 6.186], [1.013, 5.907, 9.604], [8.343, 9.506, 8.084], [10.048, 2.59, 7.519], [7.681, 6.803, 9.591], [2.668, 2.866, 17.328], [9.527, 10.202, 8.981], [7.994, 5.758, 10.775], [0.786, 3.398, 5.483], [3.256, 4.945, 11.636], [2.191, 9.937, 12.143], [9.904, 9.399, 10.295], [4.61, 8.23, 10.345], [0.668, 5.99, 11.192], [2.064, 4.099, 7.821], [3.749, 9.369, 9.551], [4.693, 1.709, 12.596], [1.741, 9.798, 5.847], [8.794, 4.383, 11.027], [8.673, 8.107, 7.289], [3.147, 9.31, 8.045], [10.269, 7.231, 11.608], [6.08, 10.061, 11.732], [6.051, 1.162, 11.872], [3.262, 2.797, 5.782], [2.335, 5.307, 8.891], [7.192, 8.139, 10.332], [7.248, 1.387, 12.99], [7.946, 2.774, 13.63], [8.684, 9.056, 12.701], [0.245, 10.005, 6.381], [3.982, 2.843, 24.626], [7.802, 2.824, 20.998], [7.894, 4.563, 18.783], [1.541, 2.842, 24.687], [8.876, 1.241, 20.52], [2.69, 4.592, 24.261], [9.19, 8.092, 22.672], [9.058, 7.97, 20.47], [0.102, 6.341, 23.162], [9.231, 9.847, 24.623], [10.194, 6.333, 20.843], [10.327, 3.172, 20.69], [2.304, 8.166, 19.124], [5.212, 9.864, 21.014], [3.027, 6.039, 17.343], [9.23, 2.846, 24.625], [6.789, 2.844, 24.68], [2.689, 1.092, 24.26], [6.47, 1.094, 22.862], [5.673, 3.016, 17.11], [7.936, 4.593, 24.254], [3.493, 4.334, 20.6], [1.541, 9.84, 24.686], [0.104, 2.844, 23.157], [9.193, 1.1, 22.669], [0.068, 8.794, 16.602], [1.064, 9.87, 19.429], [5.343, 7.839, 19.304], [3.521, 6.34, 20.842], [4.942, 2.892, 21.095], [2.69, 8.091, 24.263], [8.514, 8.504, 16.408], [1.539, 6.474, 18.436], [5.352, 6.344, 23.152], [6.466, 4.594, 22.863], [7.937, 8.093, 24.255], [6.918, 0.578, 16.37], [1.081, 2.841, 18.871], [3.942, 1.094, 22.675], [1.799, 8.559, 15.407], [6.79, 6.344, 24.678], [3.983, 9.846, 24.632], [6.34, 6.038, 19.188], [3.941, 8.098, 22.676], [3.806, 8.295, 20.52], [7.939, 1.094, 24.252], [1.218, 1.093, 22.871], [0.105, 9.841, 23.156], [4.773, 4.712, 19.115], [8.757, 4.508, 20.642], [0.122, 1.131, 19.45], [5.352, 2.844, 23.154], [4.061, 9.403, 16.676], [10.308, 2.718, 17.242], [9.905, 10.198, 15.235], [1.216, 4.594, 22.875], [1.543, 6.341, 24.693], [3.986, 6.344, 24.629], [7.921, 1.313, 18.71], [6.791, 9.844, 24.68], [7.495, 6.298, 20.831], [2.705, 10.133, 20.581], [9.187, 4.6, 22.67], [3.939, 4.598, 22.673], [9.231, 6.343, 24.634], [4.268, 4.448, 15.168], [1.218, 8.088, 22.874], [4.154, 1.102, 20.521], [5.352, 9.845, 23.157], [4.028, 4.362, 17.094], [10.384, 9.599, 21.078], [6.468, 8.095, 22.864], [1.702, 4.704, 19.407], [4.214, 7.281, 14.876], [5.697, 5.609, 13.999], [2.736, 0.749, 15.144], [0.28, 6.815, 16.994], [7.408, 9.527, 14.387], [1.073, 10.373, 17.379], [9.196, 2.348, 14.552], [7.93, 9.796, 20.37], [7.164, 7.163, 15.001], [2.631, 2.42, 20.123], [7.811, 7.405, 18.503], [5.239, 9.983, 14.594], [6.207, 5.959, 17.068], [3.525, 8.862, 15.012], [0.717, 9.469, 12.545], [4.874, 0.701, 18.653], [8.752, 5.265, 16.234], [4.613, 1.152, 16.237], [10.145, 8.552, 18.779], [7.881, 6.688, 16.646], [7.887, 2.862, 16.987], [6.953, 3.574, 14.618], [0.699, 1.419, 15.509], [6.649, 9.837, 18.577], [3.24, 9.228, 13.128]]}, "structure_after_r2SCAN": {"cell_angstrom": [10.5, 10.5, 30.0], "elements": "O O O O O Si Si O O O O O O O Si O O Si O O O Si Si Si Si O O Si O O O Si O Si O O O O O O O Si O O O Si O Si O O Si Si O O Si O Si O O Si Si O O O Si O Si O O Si O Si O O O O Hf Hf O Hf Hf O O O O O O O O Hf O O Hf Hf O Hf O Hf Hf O O O Hf O Hf Hf O Hf O Hf O O O O Hf O Hf Hf O Hf O Hf O Hf O O O O O O O O O O O O O O O Hf Hf Hf O O O O Th O O Th O O O O O O O O Mo O O O Th O Mo Th O Th Th O", "tags": "00010000110000011110000101110100111110010010011010111110110100111001111021121221221111122221212221111121122211212212122211121112221211222121211211111111111111111111111111", "positions_angstrom": [[8.595, 2.858, 5.307], [7.49, 2.323, 7.617], [4.572, 2.184, 7.901], [4.785, 5.415, 12.13], [8.938, 7.068, 8.558], [7.246, 3.088, 6.208], [4.482, 1.883, 6.312], [7.182, 4.684, 6.49], [8.187, 3.545, 12.083], [4.808, 0.08, 9.384], [0.291, 10.341, 7.971], [3.583, 8.041, 5.855], [9.866, 8.601, 6.265], [5.073, 6.066, 6.419], [10.054, 2.414, 5.909], [10.368, 4.68, 11.47], [2.124, 6.082, 11.997], [4.739, 1.677, 9.407], [3.416, 2.117, 10.229], [5.875, 2.416, 5.628], [7.478, 7.368, 6.457], [3.532, 6.531, 6.459], [8.811, 2.454, 8.539], [5.926, 8.554, 11.29], [6.568, 6.095, 6.994], [8.798, 3.724, 9.503], [2.481, 9.73, 10.542], [3.188, 2.165, 11.83], [2.935, 6.519, 7.98], [3.352, 4.838, 10.032], [10.207, 0.818, 5.571], [3.209, 9.513, 6.443], [2.801, 3.635, 12.315], [9.951, 8.816, 11.758], [6.008, 7.879, 12.742], [2.02, 1.148, 12.242], [8.991, 1.145, 9.462], [2.65, 5.409, 5.645], [6.499, 6.269, 8.615], [6.026, 2.032, 10.397], [4.184, 0.282, 6.067], [2.167, 3.931, 6.186], [1.035, 5.963, 9.604], [8.343, 9.506, 8.084], [10.048, 2.59, 7.519], [7.677, 6.814, 9.586], [2.413, 3.022, 16.895], [9.527, 10.202, 8.981], [8.032, 5.785, 10.769], [0.786, 3.398, 5.483], [3.33, 5.037, 11.651], [2.13, 10.022, 12.103], [9.934, 9.349, 10.244], [4.592, 8.281, 10.363], [0.716, 6.04, 11.199], [2.064, 4.099, 7.821], [3.719, 9.402, 9.555], [4.59, 1.697, 12.548], [1.741, 9.798, 5.847], [8.866, 4.42, 10.942], [8.673, 8.107, 7.289], [3.147, 9.31, 8.045], [10.277, 7.241, 11.655], [6.113, 10.148, 11.688], [5.981, 1.238, 11.833], [3.262, 2.797, 5.782], [2.335, 5.307, 8.891], [7.17, 8.148, 10.326], [7.116, 1.498, 13.001], [7.846, 2.919, 13.517], [8.643, 9.149, 12.585], [0.245, 10.005, 6.381], [4.098, 3.005, 24.255], [7.835, 2.865, 20.786], [7.544, 4.668, 18.634], [1.656, 3.004, 24.316], [9.002, 1.365, 20.168], [2.806, 4.753, 23.89], [9.306, 8.253, 22.301], [9.058, 8.069, 20.14], [0.217, 6.503, 22.791], [9.347, 10.008, 24.252], [10.36, 6.504, 20.292], [10.241, 3.436, 20.261], [2.337, 7.997, 19.212], [5.376, 10.039, 20.664], [2.249, 6.128, 16.99], [9.346, 3.008, 24.254], [6.905, 3.005, 24.309], [2.805, 1.253, 23.889], [6.586, 1.256, 22.491], [5.367, 3.357, 16.715], [8.052, 4.755, 23.883], [3.718, 4.532, 20.193], [1.656, 10.002, 24.314], [0.219, 3.005, 22.786], [9.308, 1.262, 22.298], [-0.063, 9.086, 16.285], [1.212, 9.978, 19.154], [5.383, 8.218, 18.669], [4.798, 6.488, 20.623], [5.122, 3.108, 20.681], [2.805, 8.252, 23.892], [8.251, 9.019, 16.426], [1.074, 6.68, 18.415], [5.467, 6.506, 22.781], [6.582, 4.756, 22.492], [8.052, 8.254, 23.884], [6.827, 0.957, 16.092], [1.098, 3.087, 18.674], [4.058, 1.256, 22.304], [1.641, 8.621, 15.262], [6.906, 6.506, 24.307], [4.099, 10.008, 24.261], [6.3, 6.355, 18.908], [4.057, 8.259, 22.304], [4.075, 8.47, 20.154], [8.055, 1.256, 23.881], [1.334, 1.254, 22.5], [0.221, 10.003, 22.785], [4.597, 5.133, 18.528], [8.567, 4.6, 20.38], [0.412, 1.308, 19.382], [5.468, 3.005, 22.782], [3.707, 9.723, 16.612], [10.192, 2.939, 17.188], [9.849, 10.46, 14.989], [1.332, 4.756, 22.504], [1.658, 6.503, 24.322], [4.101, 6.506, 24.258], [8.024, 1.496, 18.42], [6.906, 10.006, 24.309], [7.633, 6.524, 20.564], [2.95, 10.29, 20.064], [9.303, 4.761, 22.299], [4.054, 4.759, 22.302], [9.347, 6.504, 24.263], [4.019, 4.839, 14.884], [1.334, 8.25, 22.503], [4.337, 1.302, 20.1], [5.467, 10.006, 22.786], [3.597, 4.676, 16.74], [10.523, 9.726, 20.74], [6.583, 8.256, 22.492], [1.867, 4.942, 19.312], [4.23, 7.514, 15.034], [5.719, 5.932, 14.034], [2.574, 0.907, 14.901], [-0.362, 7.014, 16.716], [7.377, 9.721, 14.245], [0.912, 10.573, 17.167], [9.057, 2.571, 14.499], [8.102, 9.939, 19.952], [7.777, 7.288, 14.69], [2.861, 2.648, 19.673], [7.992, 7.503, 18.333], [5.154, 10.081, 14.599], [6.428, 6.374, 16.756], [3.395, 9.037, 14.987], [0.681, 9.518, 12.512], [5.058, 0.94, 18.274], [8.64, 5.186, 16.062], [4.498, 1.419, 15.916], [10.409, 8.531, 18.492], [8.206, 6.848, 16.395], [7.651, 3.128, 16.797], [6.805, 3.808, 14.351], [0.619, 1.776, 15.43], [6.848, 10.022, 18.084], [3.193, 9.334, 13.083]]}, "run_times": ["melt and quench of 2 cells with the learned potential PET-MAD, 64 runs (170 atoms): 2,316 to 6,025 s each on 4 vCPUs (AMD EPYC, Intel Xeon).", "r²SCAN relaxation, 127 runs (170 atoms): 137 to 1,621 s each on 16 vCPUs (AMD EPYC, Intel Xeon).", "HSE06 single point, 4 runs (170 atoms): 528 to 2,302 s each on 16 vCPUs (AMD EPYC, Intel Xeon)."]}